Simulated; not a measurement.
{"formula": "KSrVCl6", "space_group": "P-31c", "property": "magnetic ordering temperature, exchange couplings and magnons", "method": {"name": "r²SCAN+U+rVV10 (U = 1 eV on V) fit to collinear orders' energies, with a classical Monte Carlo", "program": "The DFT code and UppASD 6.0.2", "known_error": "On oxides and fluorides with a U it was mostly too low, and came within a quarter of the measured ordering temperature for 7 of 9 in our first test but only 1 of 11 in a second, where it gave 0.1 to 2 times the measured one, and it was far too high for a ferromagnetic iodide."}, "notes": ["These values belong to the calculated collinear order, which may well not be the real one, and another order would have others.", "The couplings are from the energies of collinear orders, with the relaxed crystal held. 9 runs were made, in cells of up to 36 atoms. The k-meshes have 8 to 32 points.", "The Curie–Weiss temperature is much rougher than an ordering temperature, and can have the wrong sign where couplings compete.", "A coupling's neighbours are the number of such pairs that an atom of its first site has, on average.", "With the same couplings, quantum spins S would have mean-field and Curie–Weiss temperatures (S + 1)/S times as large as these classical ones.", "With a U the couplings and magnons may still be too strong. Classical spins order too low, which can hide that in the temperature.", "The remaining notes are on the crystal's structure and ground state.", "In our tests on five chlorides and bromides, the gap in r²SCAN with a U was up to 1.5 eV too narrow.", "r²SCAN+U+rVV10 can choose the wrong magnetic order, or give one to a crystal that really has none."], "caution": "The crystal's structure or ground state is in some doubt; see the notes after the results.", "values": {"curie_temperature_K": 0.61, "mean_field_temperature_K": 0.97, "curie_weiss_temperature_K": 0.97, "model_keeps_the_order": true, "magnon_bandwidth_meV": 0.64, "spin_wave_stiffness_meV_Å2": 1.1, "exchange_stiffness_pJ_per_m": 0.0, "mean_spins_with_what_they_induce_μB": {"V": 2.0}, "chief_couplings": [{"pair": "V–V", "distance_Å": 7.02, "neighbours": 6, "J_meV": -0.01}, {"pair": "V–V", "distance_Å": 7.33, "neighbours": 6, "J_meV": 0.05}]}, "structure": {"cell": {"a": 7.02, "c": 12.213}, "sites": [["K", "2b", 0, 0, 0], ["Sr", "2c", "1/3", "2/3", 0.25], ["V", "2d", "2/3", "1/3", 0.25], ["Cl", "12i", 0.0515, 0.3911, 0.636]], "relaxed_in": "r²SCAN+U+rVV10 (U = 1 eV on V)", "starting_structure": "a calculated one from the Alexandria database"}, "ground_state": {"method": "r²SCAN+U+rVV10", "program": "dft", "energy_above_hull_meV_per_atom": 49, "magnetic_order": "ferromagnetic", "kind_of_order_is_decided_in_this_method": false}, "notes_on_the_results": {"notes": ["They are fitted to E = −Σ J e·e over pairs of unit vectors, so a positive J favours parallel spins. There are 2 couplings, out to 7.3 Å, which take in those of longer bonds. The fit misses the energies by 0.00 meV per spin, where those energies span 0.32 meV per spin.", "All of one atom's couplings add up to: V +0.25 meV.", "In the model this order is stable against every small turn, so no spiral, canting or other order lies lower.", "The magnons are from linear spin-wave theory without anisotropy. Their stiffness is the geometric mean of three principal values that run from 0.48 to 5.9 meV Å².", "The remaining notes are on the crystal's structure and ground state.", "The magnetic order is undecided, since the lowest states are too close to rank with confidence. The spins lie 7.0 Å or more apart and hardly couple, so they would be paramagnetic at all but the lowest temperatures.", "The gap depends on the order: in r²SCAN+U+rVV10 and on the same k-points, another state, with opposed spins and no net moment, has a gap that is 0.09 eV wider."]}, "run_times": {"this_property": ["r²SCAN+U+rVV10 single point, 2 runs (18 atoms, 32 k-points, spin-polarised): 29 to 34 s each on 4 vCPUs (Intel Xeon).", "r²SCAN+U+rVV10 single point, 7 runs (36 atoms, spin-polarised): from 20 s (16 k-points) to 37 s (8 k-points) on 16 vCPUs (Intel Xeon), summing to 3.2 min.", "UppASD, classical Heisenberg Monte Carlo temperature scan with the model's ground state and spin waves (2 spins and 12 couplings per cell, supercells of some thousands of spins): 18 s on 16 vCPUs (AMD EPYC).", "Together these used 61 vCPU-minutes."]}}